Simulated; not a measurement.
{"film": "Ru", "face": "Ru(0001)", "precursor": "Ru(PF3)5", "co_reactants": ["(CH3)2NNH2"], "about": "A calculated cycle of thermal atomic layer deposition (ALD), in growth on one face of the film itself, so it says nothing of nucleation on another material. Its values are calculated, and use a measurement only where they say so. The precursor and the process may never have been tried, and volatility wasn't calculated. * marks an adsorbed species, (g) a gas and (s) a solid. Formulas show which atoms are joined, and no multiple bonds.", "caveat": "In rev-vdW-DF2's tests of this slab with Cl, CO and an adatom, a finer k-mesh than the energies' moved an energy of adsorption by up to 0.01 eV (0.5%), a wider cell (where the site was the same) by 0.01 eV (0.6%), and more held layers by 0.07 eV (3.3%), where the percentages are of those energies' mean size.", "series": ["Thermal ALD on Ru(0001) with (CH3)2NNH2, in which the metal's precursor changes", "Thermal ALD on Ru(0001) from Ru(PF3)5, in which the co-reactant changes", "Thermal ALD from Ru(PF3)5 and (CH3)2NNH2, in which the film or its face changes"], "conditions": "Ru(PF3)5 at 10 Pa for 2 s, then (CH3)2NNH2 at 100 Pa for 10 s, each followed by 5 s in vacuum.", "method": {"slab": "The slab was cut from the crystal at rev-vdW-DF2's lattice (a = 2.711, c = 4.276 Å), and is 6.4 Å thick, with its lowest 50% of atoms held.", "dft": "Plane-wave PAW DFT in our DFT code. Each adsorbed fragment and each step was calculated alone on a slab about 11 to 14 Å wide. Learned potentials proposed poses and paths, and rev-vdW-DF2 gave the structures and the adsorbates' harmonic vibrations. r²SCAN+rVV10, optB88-vdW and RPBE are single points on those. optB88-vdW is close kin to rev-vdW-DF2, so their agreement shows little. RPBE has no dispersion, and can leave a molecule unbound on those structures, which acts as a false barrier to its landing, so its kinetics means little for bulky precursors.", "network": "The steps were listed by rule: the loss of each ligand, the scissions of small fragments, chosen transfers of H and of ligands, and the ways to volatile products. A step outside that list may be faster. A metal complex or silane that any of our cycles doses is taken only in the pose in which it lands, even where a step makes it on the face. Some have a form that is lower by 0.2 to about 2 eV, so such a step can be far too slow. A larger ligand breaks down only by the one or two routes that a rough search with the learned potential PET-MAD found easiest, and takes H in one order. That choice matters: for one Ru precursor, adding other cycles' carbon fragments cut the growth 7 to 600 times, and the precursor's own deposition thousands of times.", "rates": "Harmonic transition-state theory, on the adsorbates' own modes less a saddle's lowest, with those under 50 cm⁻¹ raised to that, and ideal gases with their full entropy. There's no tunnelling, and equivalent paths count once. Diffusion and a molecule's landing in its adsorbed state are assumed to have no barrier. An atom joins or leaves a solid, with no barrier, as a bare adatom. On a flat face a lone one usually lies well above the solid, so the last ligand may leave more easily at a real step or island. A metal atom can also do so with one of the face's O, as at a kink, and in a further run with one halogen. Either can give etching, which may or may not be real. Where DFT's layers of a compound film's own elements, or of Al or Zn, gather into islands, atoms also pass straight between those and the solids, which can speed etching as well as growth, though a step's values are a lone adatom's. Other atoms first have to leave theirs.", "simulation": "Our own mean-field rate equations, with 15 sites a nm² and nothing fitted to measurements, ran from the clean face for up to 100 cycles. Residues can go on building up for thousands, so even a growth that isn't marked as still changing may later fall, or stop. By-products never return, one with a metal, Si or B but no C or H leaves no faster than its vapour pressure in that functional allows (where it isn't also a reactant, and the calculated solids and 100 Pa of O2 can make it up; RPBE's is often many powers of ten above the others', and can give false etching), and the face keeps its structure. In a cycle, residues stay on top and block the face, and a solid that their chemical potentials favour is only noted. The precursor was also run by itself, on the steps that all its cycles on this face share, and once more with its metal's carbides, nitrides, oxides and phosphides free to grow and one atomic layer of the film within reach. Any carbon of its own can also become graphite, with no barrier, in a third such run, and in no other. In those three its own O, and its N except on a nitride, are crowded as its other fragments are. No other solid has a surface of its own, so the model can miss the growth of an oxide that ends a real window. The cycles ended sooner only where they repeated exactly, or were very slow to integrate. Any others are marked as still changing if their deposit varied by over 5% plus 0.005 atoms a nm² in the last 30, unless they swing. A swing's mean can depend on the time steps. Bare foreign adatoms that are under 1e-20 a site name no solid, unless the face also holds islands of them, or bare carbon chains.", "crowding": "A fragment's binding weakens as in DFT's layers of it, or of one with the same two or more atoms other than H, and steeply beyond the densest, which a small cell can make too sharp for a large ligand. Any other, and NH3, is raised by the layer's spreading pressure times its van der Waals footprint, and if it's volatile by at most its binding. Any attraction in DFT's layers is left out, unless single atoms gather into islands. A gas with a calculated vapour pressure counts as volatile above 1e-4 Pa, a sharp switch that can itself start or stop the growth. Only this cycle's own layers lend their curves, so another cycle on this face may crowd the same fragment differently. A molecule that may lie on top of the layer takes almost no room, so one that evaporates slowly can pile up past a layer. A metal complex's saddle is raised as its reactants are, and any other by the mean of its two sides. There are no hydrogen bonds between unlike species, so NH3 and H2O are hindered too much. In 5678 of our rev-vdW-DF2 calculations of a fragment or a saddle in a layer of another, made after this rule was chosen, the mean rise was 0.52 eV, and 0.80 eV by this rule, whose mean error was 0.50 eV (77% of the rises' mean size). 40% of those layers were of O, CO, Cl or F, and 75% on pure metals. A full layer can jam, since a step's products need their whole size in it, which can give a false lack of growth. Growth can be very sensitive to those sizes: making one residue 7% smaller cut one cycle's a hundredfold, and giving fragments that differ only in H their own sizes, in place of one, moved some onsets by over 200 K, in several functionals alike. The model also assumes that H crowds only H, that bare metal atoms crowd only each other, that a co-reactant's own O, N, halogen, Si, B, Al or Zn species crowd only each other (but for O beside a halide or oxide precursor), and that all the rest crowd each other. In DFT's layers those groups do crowd each other. The assumption stands in for a real layer's defects and for reactions on top of it, so the groups' amounts can add up to more than a real face holds. One further run has a single group. Where a layer was calculated in two cells, and its lone fragment binds more strongly in the wider one than in the narrower, that gain is left out, as is any smaller repulsion."}, "checks_against_measurements": ["This model missed our pass mark against published processes (70% of each outcome right, and temperatures within 50 K, better than guessing their median and 75% in order). So did an earlier version, whose cases guided its changes. It ran at its own doses, on flat faces, and is fitted to no case, but wasn't built blind to any. Growth counted, self-limited or not, at any temperature that the paper tried, unless one foreign solid stayed favoured. The figures are rev-vdW-DF2's. Its new cases are too few for a pass. Of 6 processes that grew the metal, it grew it in 3, but all of those are just old cases with one more dose. In 6 that grew an oxide or a nitride, it grew no metal, but nothing else either. For 7 precursors, its temperatures of decomposition were a mean 219 K from the published ones (42% of the absolute temperature; +162 K with its sign), or 120 K (23%; +40 K) if their carbon can become graphite, against 85 K for guessing their median. Many of the published ones are only upper bounds, and one is disputed. On the old cases, which are no test of the changes, it grew the metal in 19 of the 24 that did (RPBE in 4, and rev-vdW-DF2 in 2 if every adsorbate crowds every other), and wrongly in 3 of the 11 that didn't. It was off by 78 K (16%; +58 K) in 18 lowest reported temperatures of growth, against 47 K for guessing, and by 267 K (50%; +255 K) in 8 of decomposition, or 126 K (24%; +37 K) with graphite, against 86 K. Temperatures outside 50 to 650 °C count as those ends, and without graphite 9 of the 15 precursors didn't decompose below 650 °C. Most of the processes that grew the metal burn the ligands of Ru, Rh or Ir, and none confirms the model's growth from a chloride, or of a silicide or an aluminide.", "Against the tabulated enthalpies of 26 whole reactions of 12 precursors (halides, carbonyls and RuO₄), for each molecule of precursor, the mean absolute error was 1.57 eV (47% of the mean size) in rev-vdW-DF2, 1.59 (47%) in r²SCAN+rVV10, 1.94 (57%) in optB88-vdW and 1.76 (52%) in RPBE. Every one was too far uphill in every method, so the methods' spread doesn't show this error. VASP repeated three of them in all but RPBE, and was a further 0.05 to 0.36 eV uphill (2% to 13% of the error). In rev-vdW-DF2, 93 differences between them of over 0.3 eV (5.1 on average) were 15% off, and 95% had the right sign. So rev-vdW-DF2 missed our pass mark (0.5 eV and 15%). For 3 that burn two precursors' ligands, the mean absolute error was 5.53 eV (8.9% of the mean size) in rev-vdW-DF2, 4.46 (7.1%) in r²SCAN+rVV10, 5.67 (9.1%) in optB88-vdW and 4.88 (7.8%) in RPBE. So rev-vdW-DF2 missed our pass mark (the same).", "Against 15 barriers of small molecules on Ru, Rh, Ir and NiAl, derived from measurements (three are those of functionals that match molecular beams, one of them RPBE), the mean absolute error was 0.41 eV (46% of the mean size) in rev-vdW-DF2, 0.50 (55%) in r²SCAN+rVV10, 0.35 (39%) in optB88-vdW and 0.16 (18%) in RPBE. On average rev-vdW-DF2 put the 7 from the gas 0.56 eV (77%) too low, the 5 splittings on the surface 0.29 eV (31%) too low and the 3 recombinations 0.28 eV (22%) too high. In rev-vdW-DF2, 29 differences between them of over 0.2 eV (0.87 on average) were 58% off, and 86% had the right sign. So rev-vdW-DF2 missed our pass mark (0.2 eV and 25%, with differences under 50% off and 85% right in sign). RPBE met it. Trends between faces are barely tested. No measured case had a halogen, a precursor or a large ligand, or was on Mo or a silicide.", "Against 9 binding energies of H, O and small molecules on Ru, Rh and Ir, derived from measurements, the mean absolute error was 0.33 eV (29% of the mean size) in rev-vdW-DF2, 0.49 (43%) in r²SCAN+rVV10, 0.33 (29%) in optB88-vdW and 0.29 (25%) in RPBE. In rev-vdW-DF2, all of them were too strong. RPBE's error is mostly that of NH₃ and two alkanes, which it binds too weakly or not at all. In rev-vdW-DF2, 7 differences between them of over 0.2 eV (0.61 on average) were 25% off, and 100% had the right sign. So rev-vdW-DF2 missed our pass mark (0.2 eV and 25%, with differences under 50% off and 85% right in sign). Trends between faces are barely tested. No measured case had a halogen, a precursor or a large ligand, or was on Mo or a compound."], "this_network": {"fragments": 66, "steps": {"with a saddle": 99, "dropped, since a fragment of theirs falls apart by itself": 1}, "layers": 14}, "how_steps_are_given": "Each functional's list is the reaction energy and the barrier (electronic, in eV), and log10 of the rate constant per second at 200, 300 and 400 °C. All are for the bare face, and count from reactants that lie apart, so crowding changes them. A rate is the constant times each reactant's coverage, and a landing's is for one site at its dose's pressure. The bonds and the prefactor are rev-vdW-DF2's, and the prefactor goes with the electronic barrier at 300 °C. The lists of fastest steps rank only scissions, chosen transfers and desorption, and not additions or most other reverse steps, which may be faster.", "cycle": {"simulation": "rev-vdW-DF2's at 400 °C", "outcome": "no growth of Ru, with solid C favoured", "route": "A closed route for one unit of film, which doesn't run at any useful rate. It's pieced together from the commonest steps in any of that simulation's cycles, with a preference for taking up a co-reactant and for ordinary by-products.", "net": {"reaction": "Ru(PF3)5(g) + 5 (CH3)2NNH2(g) → Ru(s) + 10 HCN(g) + 5 PH3(g) + 15 HF(g)", "electronic energy, and free energy at 200, 300 and 400 °C with each gas at 1 bar, in eV": {"rev-vdW-DF2": [24.45, 3.99, 0.33, -3.34], "r²SCAN+rVV10": [27.6, 7.15, 3.48, -0.19], "optB88-vdW": [24.1, 3.64, -0.02, -3.7], "RPBE": [19.11, -1.35, -5.01, -8.68]}, "agreement": "The functionals disagree on the sign at 300 °C, where they differ by up to 8.49 eV, or 384% of its mean size.", "by_other_methods": {"about": "Enthalpy at 298 K, partly from measurement. The gases and the solid's free atoms are in each method, in Gaussians, with rev-vdW-DF2's vibrations. The atoms condense by their elements' measured enthalpies of sublimation (CRC Handbook, 2000), and a compound forms from its elements in rev-vdW-DF2. It has no spin–orbit coupling, whose lowering of a heavy atom would put deposition further downhill. No rate or simulation uses it. Against the tabulated enthalpies of 12 reductions of gaseous halides and oxides by H₂, the mean absolute error was 0.46 eV (20% of the mean size) in ωB97M-V, 0.55 (23%) in ωB97M(2) and 0.35 (15%) in CCSD(T). So ωB97M-V missed our pass mark (0.5 eV and 15%). On the 26 reactions by which the slabs' methods were checked, the mean absolute error was 0.72 eV (21% of the mean size) in ωB97M-V, 0.85 (25%) in ωB97M(2) and 0.32 (9.4%) in CCSD(T). On the 3 that burn ligands, the mean absolute error was 1.68 eV (2.7% of the mean size) in ωB97M-V, 1.68 (2.7%) in ωB97M(2) and 0.32 (2.1%) in CCSD(T) (on the 1 that gave a value). No scored case had Rh or Ir.", "enthalpy_at_25_°C_eV": {"CCSD(T)": 18.45, "ωB97M-V": 20.62, "ωB97M(2)": 19.99}}}, "doses": [{"dose": "Ru(PF3)5", "sum": "Ru(PF3)5(g) → Ru(s) + 15 F* + 5 P*", "steps": [{"step": "Ru(PF3)5(g) → Ru(PF3)5*", "rev-vdW-DF2": [-0.51, 0.0, 3.5, 2.9, 2.4], "r²SCAN+rVV10": [-0.79, 0.0, 3.5, 3.5, 3.5], "optB88-vdW": [-0.74, 0.0, 3.5, 3.5, 3.5], "RPBE": [0.42, 0.42, -6.3, -5.2, -4.5]}, {"step": "Ru(PF3)5* → Ru(PF3)4* + PF3*", "rev-vdW-DF2": [-2.85, 0.44, 6.7, 7.5, 8.1], "r²SCAN+rVV10": [-3.44, 0.15, 9.8, 10.0, 10.2], "optB88-vdW": [-2.67, 0.4, 7.1, 7.8, 8.3], "RPBE": [-1.14, 1.64, -6.1, -3.1, -1.0], "bonds_at_the_saddle": "Ru–P 2.33 Å", "log10_prefactor": 11.4}, {"step": "Ru(PF3)4* → Ru(PF3)3* + PF3*", "rev-vdW-DF2": [-1.27, 0.03, 11.9, 11.9, 11.9], "r²SCAN+rVV10": [-1.18, 0.01, 12.0, 12.1, 12.1], "optB88-vdW": [-1.29, 0.05, 11.7, 11.7, 11.8], "RPBE": [-1.86, 0.07, 11.4, 11.5, 11.6], "bonds_at_the_saddle": "Ru–P 2.37 Å", "log10_prefactor": 12.2}, {"step": "Ru(PF3)3* → Ru(PF3)2* + PF3*", "rev-vdW-DF2": [-0.15, 0.42, 8.2, 8.9, 9.5], "r²SCAN+rVV10": [-0.29, 0.38, 8.6, 9.3, 9.8], "optB88-vdW": [-0.1, 0.4, 8.3, 9.0, 9.6], "RPBE": [0.03, 0.57, 6.5, 7.5, 8.3], "bonds_at_the_saddle": "Ru–P 3.30 Å", "log10_prefactor": 12.6}, {"step": "Ru(PF3)2* → Ru(PF3)* + PF3*", "rev-vdW-DF2": [-0.6, 8.4, 9.1, 9.6], "r²SCAN+rVV10": [-0.61, 0.47, 7.4, 8.3, 8.9], "optB88-vdW": [-0.58, 0.35, 8.8, 9.4, 9.9], "RPBE": [-0.52, 0.31, 9.1, 9.7, 10.1], "bonds_at_the_saddle": "Ru–P 3.33 Å", "log10_prefactor": 12.5}, {"step": "Ru(PF3)* → Ru* + PF3*", "rev-vdW-DF2": [-0.04, 0.44, 8.1, 8.9, 9.5], "r²SCAN+rVV10": [0.0, 0.52, 7.3, 8.3, 8.9], "optB88-vdW": [-0.04, 0.46, 7.9, 8.8, 9.4], "RPBE": [-0.13, 0.47, 7.9, 8.7, 9.3], "bonds_at_the_saddle": "Ru–F 3.34 Å", "log10_prefactor": 12.8}, {"step": "PF3* → PF2* + F*", "times": "5", "rev-vdW-DF2": [-0.05, 0.91, 3.2, 4.9, 6.1], "r²SCAN+rVV10": [-0.09, 0.92, 3.1, 4.8, 5.9], "optB88-vdW": [-0.01, 0.94, 2.9, 4.6, 5.8], "RPBE": [0.13, 1.07, 1.5, 3.5, 4.9], "bonds_at_the_saddle": "F–P 2.11 Å", "log10_prefactor": 12.9}, {"step": "PF2* → PF* + F*", "times": "5", "rev-vdW-DF2": [-0.2, 0.62, 6.5, 7.6, 8.4], "r²SCAN+rVV10": [-0.28, 0.7, 5.6, 6.9, 7.8], "optB88-vdW": [-0.19, 0.62, 6.5, 7.7, 8.5], "RPBE": [-0.06, 0.73, 5.4, 6.7, 7.6], "bonds_at_the_saddle": "P–F 2.14 Å", "log10_prefactor": 13.1}, {"step": "PF* → F* + P*", "times": "5", "rev-vdW-DF2": [0.04, 0.87, 4.0, 5.6, 6.7], "r²SCAN+rVV10": [-0.04, 0.96, 3.0, 4.8, 6.0], "optB88-vdW": [-0.01, 0.82, 4.6, 6.1, 7.1], "RPBE": [0.21, 0.98, 2.9, 4.7, 5.9], "bonds_at_the_saddle": "F–P 2.16 Å", "log10_prefactor": 13.3}, {"step": "Ru* → Ru(s)", "reaction_energy_eV": {"rev-vdW-DF2": -1.34, "r²SCAN+rVV10": -1.37, "optB88-vdW": -1.26, "RPBE": -1.24}}]}, {"dose": "(CH3)2NNH2", "sum": "5 (CH3)2NNH2(g) + 15 F* + 5 P* → 10 HCN(g) + 5 PH3(g) + 15 HF(g)", "steps": [{"step": "(CH3)2NNH2(g) → (CH3)2NNH2*", "times": "5", "rev-vdW-DF2": [-1.81, 0.0, 5.0, 5.0, 4.9], "r²SCAN+rVV10": [-2.06, 0.0, 5.0, 5.0, 4.9], "optB88-vdW": [-1.81, 0.0, 5.0, 5.0, 4.9], "RPBE": [-0.49, 0.0, 4.5, 3.9, 3.4]}, {"step": "(CH3)2NNH2* → N(CH3)2* + NH2*", "times": "5", "rev-vdW-DF2": [-1.45, 0.34, 10.3, 10.8, 11.2], "r²SCAN+rVV10": [-1.55, 0.44, 9.3, 10.0, 10.4], "optB88-vdW": [-1.44, 0.3, 10.7, 11.2, 11.5], "RPBE": [-1.33, 0.34, 10.3, 10.8, 11.2], "bonds_at_the_saddle": "N–N 1.93 Å", "log10_prefactor": 13.8}, {"step": "N(CH3)2* → CH3NCH2* + H*", "times": "5", "rev-vdW-DF2": [-0.37, 0.41, 9.7, 10.3, 10.7], "r²SCAN+rVV10": [-0.37, 0.44, 9.4, 10.0, 10.5], "optB88-vdW": [-0.3, 0.49, 8.9, 9.6, 10.1], "RPBE": [-0.29, 0.46, 9.1, 9.8, 10.3], "bonds_at_the_saddle": "C–H 1.50 Å", "log10_prefactor": 13.9}, {"step": "CH3NCH2* → CH3NCH* + H*", "times": "5", "rev-vdW-DF2": [-0.51, 0.11, 13.0, 13.1, 13.1], "r²SCAN+rVV10": [-0.6, 0.05, 13.0, 13.1, 13.1], "optB88-vdW": [-0.42, 0.21, 12.1, 12.3, 12.4], "RPBE": [-0.47, 0.15, 12.7, 12.8, 12.9], "bonds_at_the_saddle": "C–H 1.48 Å", "log10_prefactor": 14.1}, {"step": "CH3NCH* → CH3NC* + H*", "times": "5", "rev-vdW-DF2": [0.06, 0.75, 7.0, 8.2, 9.0], "r²SCAN+rVV10": [-0.02, 0.71, 7.4, 8.5, 9.3], "optB88-vdW": [0.1, 0.79, 6.5, 7.8, 8.7], "RPBE": [0.01, 0.69, 7.6, 8.6, 9.4], "bonds_at_the_saddle": "C–H 1.48 Å", "log10_prefactor": 14.7}, {"step": "CH3NC* → CH2NC* + H*", "times": "5", "rev-vdW-DF2": [-0.01, 0.73, 6.1, 7.2, 8.0], "r²SCAN+rVV10": [-0.03, 0.73, 6.1, 7.2, 8.0], "optB88-vdW": [0.06, 0.83, 5.1, 6.4, 7.3], "RPBE": [0.08, 0.96, 3.7, 5.2, 6.3], "bonds_at_the_saddle": "C–H 1.62 Å", "log10_prefactor": 13.7}, {"step": "CH2NC* → CHNC* + H*", "times": "5", "rev-vdW-DF2": [-0.12, 0.43, 9.6, 10.1, 10.5], "r²SCAN+rVV10": [-0.27, 0.31, 10.8, 11.1, 11.3], "optB88-vdW": [0.0, 0.55, 8.3, 9.0, 9.6], "RPBE": [0.12, 0.65, 7.2, 8.1, 8.8], "bonds_at_the_saddle": "C–H 1.57 Å", "log10_prefactor": 13.8}, {"step": "CHNC* → CN* + CH*", "times": "5", "rev-vdW-DF2": [-0.89, 0.49, 8.6, 9.5, 10.1], "r²SCAN+rVV10": [-1.05, 0.51, 8.4, 9.3, 9.9], "optB88-vdW": [-0.93, 0.5, 8.5, 9.4, 10.0], "RPBE": [-0.91, 0.51, 8.4, 9.3, 9.9], "bonds_at_the_saddle": "N–C 1.80 Å", "log10_prefactor": 13.8}, {"step": "NH2* → NH* + H*", "times": "5", "rev-vdW-DF2": [-0.68, 0.69, 7.2, 8.2, 9.0], "r²SCAN+rVV10": [-0.77, 0.69, 7.2, 8.2, 9.0], "optB88-vdW": [-0.62, 0.75, 6.6, 7.7, 8.5], "RPBE": [-0.55, 0.79, 6.1, 7.3, 8.2], "bonds_at_the_saddle": "N–H 1.36 Å", "log10_prefactor": 14.3}, {"step": "NH* → H* + N*", "times": "5", "rev-vdW-DF2": [-0.18, 1.07, 3.3, 5.1, 6.3], "r²SCAN+rVV10": [-0.25, 1.1, 3.0, 4.8, 6.1], "optB88-vdW": [-0.13, 1.12, 2.9, 4.7, 6.0], "RPBE": [-0.15, 1.09, 3.2, 5.0, 6.2], "bonds_at_the_saddle": "N–H 1.44 Å", "log10_prefactor": 14.5}, {"step": "CN* + H* → HCN*", "times": "5", "rev-vdW-DF2": [0.1, 0.85, 4.3, 5.9, 7.0], "r²SCAN+rVV10": [0.2, 0.9, 3.7, 5.4, 6.6], "optB88-vdW": [0.11, 0.86, 4.2, 5.8, 6.9], "RPBE": [0.16, 0.84, 4.4, 6.0, 7.1], "bonds_at_the_saddle": "C–H 1.47 Å", "log10_prefactor": 13.4}, {"step": "CH* + N* → HCN*", "times": "5", "rev-vdW-DF2": [1.1, 1.74, -5.2, -1.9, 0.4], "r²SCAN+rVV10": [1.22, 1.9, -6.9, -3.3, -0.8], "optB88-vdW": [1.12, 1.76, -5.4, -2.1, 0.2], "RPBE": [1.07, 1.7, -4.8, -1.6, 0.6], "bonds_at_the_saddle": "C–N 1.88 Å", "log10_prefactor": 13.4}, {"step": "HCN* → HCN(g)", "times": "10", "rev-vdW-DF2": [2.05, 2.05, -4.6, -0.9, 1.7], "r²SCAN+rVV10": [2.3, 2.3, -7.3, -3.1, -0.2], "optB88-vdW": [1.86, 1.86, -2.7, 0.7, 3.1], "RPBE": [1.21, 1.21, 4.3, 6.4, 8.0], "log10_prefactor": 17.1}, {"step": "F* + H* → HF*", "times": "15", "rev-vdW-DF2": [0.79, 1.14, 1.8, 3.9, 5.3], "r²SCAN+rVV10": [0.95, 1.31, 0.1, 2.4, 4.1], "optB88-vdW": [0.78, 1.16, 1.6, 3.7, 5.2], "RPBE": [0.57, 1.05, 2.9, 4.7, 6.1], "bonds_at_the_saddle": "F–H 1.29 Å", "log10_prefactor": 13.9}, {"step": "HF* → HF(g)", "times": "15", "rev-vdW-DF2": [0.22, 0.22, 11.9, 12.2, 12.3], "r²SCAN+rVV10": [0.33, 0.33, 10.7, 11.2, 11.5], "optB88-vdW": [0.23, 0.23, 11.7, 12.0, 12.2], "RPBE": [-0.04, 0.0, 13.0, 13.1, 13.1], "log10_prefactor": 14.1}, {"step": "H* + P* → PH*", "times": "5", "rev-vdW-DF2": [0.6, 0.72, 5.9, 7.3, 8.2], "r²SCAN+rVV10": [0.63, 0.82, 4.9, 6.4, 7.5], "optB88-vdW": [0.57, 0.71, 6.1, 7.4, 8.3], "RPBE": [0.51, 0.65, 6.7, 7.9, 8.8], "bonds_at_the_saddle": "P–H 1.91 Å", "log10_prefactor": 13.6}, {"step": "PH* + H* → PH2*", "times": "5", "rev-vdW-DF2": [0.68, 0.91, 2.8, 4.6, 5.8], "r²SCAN+rVV10": [0.76, 0.99, 2.0, 3.9, 5.2], "optB88-vdW": [0.69, 0.83, 3.6, 5.2, 6.4], "RPBE": [0.66, 0.81, 3.8, 5.4, 6.5], "bonds_at_the_saddle": "P–H 1.45 Å", "log10_prefactor": 12.6}, {"step": "PH2* + H* → PH3*", "times": "5", "rev-vdW-DF2": [1.2, 1.25, -2.1, 0.5, 2.4], "r²SCAN+rVV10": [1.35, 1.39, -3.6, -0.7, 1.4], "optB88-vdW": [0.98, 1.06, -0.1, 2.2, 3.8], "RPBE": [0.95, 1.06, 0.0, 2.3, 3.9], "bonds_at_the_saddle": "P–H 1.44 Å", "log10_prefactor": 11.5}, {"step": "PH3* → PH3(g)", "times": "5", "rev-vdW-DF2": [1.64, 1.64, -1.2, 1.6, 3.6], "r²SCAN+rVV10": [1.85, 1.85, -3.4, -0.2, 2.0], "optB88-vdW": [1.61, 1.61, -0.8, 1.9, 3.8], "RPBE": [1.07, 1.07, 4.9, 6.6, 7.9], "log10_prefactor": 16.0}]}]}, "competing_reactions": {"fastest_steps_of_each_reactant_and_ligand": {"Ru(PF3)5*": [{"step": "Ru(PF3)5* → Ru(PF3)5(g)", "rev-vdW-DF2": [0.51, 0.51, 13.0, 13.1, 13.1], "r²SCAN+rVV10": [0.79, 0.79, 10.0, 11.2, 12.1], "optB88-vdW": [0.74, 0.74, 10.5, 11.6, 12.4], "RPBE": [-0.42, 0.0, 13.0, 13.1, 13.1], "log10_prefactor": 17.5}, {"step": "Ru(PF3)5* → Ru(PF3)4* + PF3*", "values": "as above"}], "(CH3)2NNH2*": [{"step": "(CH3)2NNH2* → N(CH3)2* + NH2*", "values": "as above"}, {"step": "(CH3)2NNH2* → CH3N(CH2)NH2* + H*", "rev-vdW-DF2": [-0.5, 0.55, 8.1, 8.9, 9.5], "r²SCAN+rVV10": [-0.57, 0.54, 8.2, 9.0, 9.5], "optB88-vdW": [0.66, 7.0, 7.9, 8.6], "RPBE": [-0.31, 0.7, 6.5, 7.6, 8.3], "bonds_at_the_saddle": "C–H 1.45 Å", "log10_prefactor": 13.7}, {"step": "(CH3)2NNH2* → (CH3)2NNH2(g)", "rev-vdW-DF2": [1.81, 1.81, -0.5, 2.6, 4.8], "r²SCAN+rVV10": [2.06, 2.06, -3.3, 0.4, 2.9], "optB88-vdW": [1.81, 1.81, -0.5, 2.6, 4.8], "RPBE": [0.49, 0.49, 13.0, 13.1, 13.1], "log10_prefactor": 18.5}], "PF3*": [{"step": "PF3* → PF2* + F*", "values": "as above"}, {"step": "PF3* → PF3(g)", "rev-vdW-DF2": [1.81, 1.81, -1.8, 1.3, 3.5], "r²SCAN+rVV10": [2.24, 2.24, -6.4, -2.5, 0.3], "optB88-vdW": [1.8, 1.8, -1.7, 1.5, 3.6], "RPBE": [1.21, 1.21, 4.6, 6.6, 8.0], "log10_prefactor": 17.2}]}, "the_precursor_alone": {"about": "One dose and purge of the precursor on the clean face at 400 °C, in rev-vdW-DF2's simulation.", "gases_given_off_less_taken_up_per_nm2": {"Ru(PF3)5(g)": -0.051}, "left_on_each_nm2": {"F*": 0.75, "P*": 0.24}, "one_of_its_routes": "Ru(PF3)5(g) → Ru(s) + 15 F* + 5 P*", "steps": [{"step": "Ru(PF3)5(g) → Ru(PF3)5*", "values": "as above"}, {"step": "Ru(PF3)5* → Ru(PF3)4* + PF3*", "values": "as above"}, {"step": "Ru(PF3)4* → Ru(PF3)3* + PF3*", "values": "as above"}, {"step": "Ru(PF3)3* → Ru(PF3)2* + PF3*", "values": "as above"}, {"step": "Ru(PF3)2* → Ru(PF3)* + PF3*", "values": "as above"}, {"step": "Ru(PF3)* → Ru* + PF3*", "values": "as above"}, {"step": "PF3* → PF2* + F*", "times": "5", "values": "as above"}, {"step": "PF2* → PF* + F*", "times": "5", "values": "as above"}, {"step": "PF* → F* + P*", "times": "5", "values": "as above"}, {"step": "Ru* → Ru(s)", "values": "as above"}]}, "by_thermodynamics": {"about": "Each reactant's most favourable overall reaction by itself or with the film, whatever its rate, among the calculated solids and this network's gases, by rev-vdW-DF2's free energy at 300 °C.", "Ru(PF3)5": {"reaction": "Ru(PF3)5(g) → Ru(s) + 5 PF3(g)", "electronic energy, and free energy at 200, 300 and 400 °C with each gas at 1 bar, in eV": {"rev-vdW-DF2": [2.3, -1.19, -1.85, -2.49], "r²SCAN+rVV10": [3.52, 0.03, -0.62, -1.26], "optB88-vdW": [2.31, -1.18, -1.83, -2.47], "RPBE": [1.59, -1.9, -2.55, -3.19]}, "agreement": "The functionals agree on the sign at 300 °C, where they differ by up to 1.93 eV, or 113% of its mean size."}, "(CH3)2NNH2": {"reaction": "(CH3)2NNH2(g) → N2(g) + 2 CH4(g)", "electronic energy, and free energy at 200, 300 and 400 °C with each gas at 1 bar, in eV": {"rev-vdW-DF2": [-1.71, -3.26, -3.54, -3.81], "r²SCAN+rVV10": [-1.76, -3.32, -3.59, -3.87], "optB88-vdW": [-1.83, -3.38, -3.66, -3.94], "RPBE": [-2.3, -3.86, -4.13, -4.41]}, "agreement": "The functionals agree on the sign at 300 °C, where they differ by up to 0.59 eV, or 16% of its mean size."}}, "decomposition_in_the_gas": {"method": "Single points in Gaussian bases in our DFT code, on PBE0-D3(BJ) structures, for the single steps that a search with the learned potential OrbMol-v2 found likeliest. Saddles have transition-state theory's rates, and bonds that break without one a ceiling, from rejoining at every collision. The rates are for 10 Pa of the vapour in 100 Pa of N2, and are forward ones alone, so less is lost where the products rejoin. Surfaces, chains and routes of several steps aren't counted, and can be far faster. Against 5 measured rates of silanes' and aluminium alkyls' eliminations at high pressure, the rates were off by a mean factor of 18.1 in ωB97M-V, 19.8 in PBE0-D3(BJ) and 86.0 in r²SCAN-D4. As free-energy barriers, in ωB97M-V, 8 differences between them of over 0.2 eV (0.68 on average) were 29% off, and 100% had the right sign. So ωB97M-V missed our pass mark (tenfold, with differences under 50% off and 85% right in sign). No transition metal's rate was checked, nor the slowing at low pressure. These rates aren't in the simulation.", "Ru(PF3)5": {"fastest_at_400_°C": "Ru(PF3)5 → Ru(PF3)4 + PF3", "log10 of a ceiling on the calculated channels' forward rate per second at 200, 300 and 400 °C": {"ωB97M-V": [0.1, 3.6, 5.9], "PBE0-D3(BJ)": [-0.6, 3.0, 5.4], "r²SCAN-D4": [-0.4, 3.1, 5.6], "ωB97M(2)": [-1.1, 2.5, 5.1], "CCSD(T)": [0.0, 3.5, 5.9]}}, "(CH3)2NNH2": {"fastest_at_400_°C": "(CH3)2NNH2 → N(CH3)2 + NH2", "log10 of a ceiling on the calculated channels' forward rate per second at 200, 300 and 400 °C": {"ωB97M-V": [-9.6, -4.9, -1.7], "PBE0-D3(BJ)": [-8.5, -4.0, -1.1], "r²SCAN-D4": [-6.3, -2.5, 0.1], "ωB97M(2)": [-10.2, -5.3, -2.0], "CCSD(T)": [-9.4, -4.7, -1.6]}}}}, "simulated_growth": {"about": "Simulated every 25 °C. Growth is the metal's atoms a nm² in the last cycle, and counts from 0.15. It's unlimited, as in chemical vapour deposition, if it's over 30 or if a dose of the precursor by itself still deposits over a quarter as much after 200 to 1,900 s of it, on the shared steps, which lack any traps or routes that this cycle's add. That deposit may then still be changing, by tenfold or more. What one reactant deposits otherwise is named at about that share, and etching is a net loss of the metal. Such rates assume an endless supply of gas. Self-limited growth needn't be saturated, since the cycle may clear the residues that stop a reactant by itself. A window is where growth is self-limited, the metal's share of the deposit is within 9 at.% of the film's, the precursor doesn't go on depositing with its residues, and no foreign solid is named. One is named only if it's favoured at the end of every dose (in unlimited growth, of the precursor's), among the elements and the incomplete set of compounds, nearly all binary, that were calculated. The face also has to hold over one atom a nm² of each of its foreign elements, even if only in whole ligands, so a solid may be favoured within a window too. Of several, the one that gains most for each of its atoms is named, though another may be more stable. All four functionals put every checked deposition from a halide, a carbonyl or RuO4 too far uphill, by about half of its enthalpy's mean size, so a lack of growth, or etching, may be false even where they agree.", "rev-vdW-DF2": {"outcomes": {"50 to 650 °C": "no growth of Ru, with solid C favoured"}, "°C": [100, 150, 200, 250, 300, 350, 400], "Ru in a cycle": [0, 0, 0, 0, 0, 0, 0], "Ru from the precursor alone": [0, 0, 0, 0, 0, 0, 0.0098], "at_400_°C_where_the_cycles_give_no_growth": {"left_on_each_nm2": {"N*": 4.8, "C*": 2.6, "CN*": 1.2, "C2*": 0.52}, "most_limiting_step": "Ru(PF3)5* → Ru(PF3)4* + PF3*, in the dose and purge of Ru(PF3)5. Its barrier on the bare face is 0.44 eV. Made ten times faster both ways, it raises the growth a few cycles later from 1.2e-05 to 0.00012, the most of 59 tried that pile up no residue. Over the last 20 of 200 more cycles the mean growth is 0.00012 with that haste, and 1.2e-05 without."}}, "r²SCAN+rVV10": {"outcomes": {"50 to 650 °C": "no growth of Ru, with solid C favoured"}, "°C": [100, 150, 200, 250, 300, 350, 400], "Ru in a cycle": [0, 0, 0, 0, 0, 0, 0], "Ru from the precursor alone": [0, 0, 0, 0, 0.005, 0.017, 0.05], "at_400_°C_where_the_cycles_give_no_growth": {"left_on_each_nm2": {"N*": 5.4, "CN*": 3.1, "P*": 1.8, "C*": 0.81}, "most_limiting_step": "The face is still slowly filling with P, of which the doses remove less than they bring."}}, "optB88-vdW": {"outcomes": {"50 to 650 °C": "no growth of Ru, with solid C favoured"}, "°C": [100, 150, 200, 250, 300, 350, 400], "Ru in a cycle": [0, 0, 0, 0, 0, 0, 0], "Ru from the precursor alone": [0, 0, 0, 0.0085, 0.038, 0.11, 0.23], "at_400_°C_where_the_cycles_give_no_growth": {"left_on_each_nm2": {"N*": 4.4, "C*": 2.6, "CN*": 1.1, "P*": 0.53}, "most_limiting_step": "Ru(PF3)5* → Ru(PF3)4* + PF3*, in the dose and purge of Ru(PF3)5. Its barrier on the bare face is 0.40 eV. Made ten times faster both ways, it raises the growth a few cycles later from 2.4e-05 to 0.00024, the most of 68 tried that pile up no residue. Over the last 20 of 200 more cycles the mean growth is 0.00024 with that haste, and 2.4e-05 without."}}, "RPBE": {"outcomes": {"50 to 275 °C": "no growth of Ru, with solid C favoured", "300 to 650 °C": "no growth of Ru"}, "°C": [100, 150, 200, 250, 300, 350, 400], "Ru in a cycle": [0, 0, 0, 0, 0, 0, 0], "Ru from the precursor alone": [0, 0, 0, 0, 0, 0, 0], "at_400_°C_where_the_cycles_give_no_growth": {"left_on_each_nm2": {"N*": 5.8, "CN*": 0.52}}}, "rev-vdW-DF2, if every adsorbate crowds every other": {"50 to 225 °C": "no growth of Ru, with solid C favoured", "250 to 650 °C": "no growth of Ru"}}, "one_simulated_cycle": {"about": "Cycle 14 of rev-vdW-DF2's simulation at 400 °C, on each nm². Only the largest amounts are given.", "doses": [{"dose": "Ru(PF3)5", "gases_given_off_less_taken_up": {}, "left_after_its_purge": {"N*": 4.8, "C*": 2.6, "CN*": 1.2, "C2*": 0.52, "P*": 0.25}}, {"dose": "(CH3)2NNH2", "gases_given_off_less_taken_up": {"H2(g)": 460000, "HCN(g)": 310000, "(CH3)2NNH2(g)": -150000, "NH3(g)": 1.5, "CH3NCH2(g)": 1.4, "C2H4(g)": 0.5, "N2(g)": 0.42}, "left_after_its_purge": {"N*": 4.8, "C*": 2.6, "CN*": 1.2, "C2*": 0.52, "P*": 0.25}}]}, "simulated_window_up_to_400_°C": {"rev-vdW-DF2": "none", "r²SCAN+rVV10": "none", "optB88-vdW": "none", "RPBE": "none", "agreement": "No functional has one.", "rev-vdW-DF2, if every adsorbate crowds every other": "none"}}